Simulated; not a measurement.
{"formula": "Ba2YTaO6", "space_group": "Fm-3m", "property": "the electronic and static permittivities, Born charges and optical vibrations at Γ", "method": {"name": "the dielectric response, starting from the crystal as relaxed in PBE0", "program": "our DFT code", "run_in": "PBE0", "as_run": ["Our DFT code calculated the response to a field and the vibrations at Γ by perturbation theory in PBE0, for the relaxed crystal."], "by_quantity": ["birefringence: PBE0, of the electrons alone, at long wavelengths; in size", "refractive index: PBE0, of the electrons alone, at long wavelengths"], "in_general": "Perturbation theory gives the electronic permittivity and, except in most magnets, the Born charges. Where it can't take the ground state's functional, another stands in. Harmonic vibrations give the ions' part. Against measurements, r²SCAN's electronic permittivity was typically 5% off (HSE06's 2%), at worst 31% high or 66% low, and the top frequency 3%. Across 120 crystals, r²SCAN's static permittivity was typically 4% off below 20, and 21% above. Our DFT code gives the electrons' response and force constants. A repeat uses VASP. Our own scripts take slopes where runs give only forces or Berry phases, impose symmetry and sum rules, find the modes, and apply Gonze and Lee's formulas."}, "notes": ["Our DFT code calculated the response to a field and the vibrations at Γ by perturbation theory in PBE0, for the relaxed crystal."], "caution": "Some of these results are doubtful; see the notes after them.", "structure": {"cell": {"a": 8.442}, "sites": [["Ba", "8c", 0.25, 0.25, 0.25], ["Y", "4a", 0, 0, 0], ["Ta", "4b", 0.5, 0.5, 0.5], ["O", "24e", 0.2643, 0, 0]], "relaxed_in": "PBE0", "starting_structure": "a calculated one from the Materials Project"}, "values": {"electronic_permittivity": 4.03, "static_permittivity": null, "refractive_index": 2.008, "birefringence": 0, "lowest_optical_vibration_at_Γ_in_cm⁻¹": -78, "highest_vibration_at_Γ_without_the_longitudinal_shift_in_cm⁻¹": 837, "highest_vibration_at_Γ_with_the_longitudinal_shift_in_cm⁻¹": 837}, "notes_on_the_results": {"notes": ["Electronic permittivity ε∞, with the ions held: 4.03. Well below the gap and above the vibrations, the mean gives a refractive index of 2.008.", "Born charges in e, as means over directions: Ba +2.72, Y +4.53, Ta +6.56, O −2.76 (principal values −4.40, −1.94 and −1.94).", "The static permittivity is too unsure to count as a result. A vibration at Γ is imaginary, at 78i cm⁻¹, so in PBE0 the crystal would distort, unless zero-point motion or heat holds it. The ions' response holds only at a minimum. Moving the atoms along the vibration at 78i cm⁻¹ would lower the space group to I4/m, R-3 or C2/m, or further, depending on how its components are combined. As calculated, the static permittivity would be 47.3.", "Optical vibrations at Γ, without the longitudinal shift, in cm⁻¹: 78i (×3), 85* (×3), 91 (×3), 190 (×3), 208* (×3), 265* (×3), 383 (×3), 539* (×3), 578 (×2), 837. Those marked * are infrared-active. The lowest one's kinetic energy is 100% O, and the highest one's 100% O. With the field that a long polar wave brings, the polar vibrations reach 706 cm⁻¹ at most, so the highest frequency is still the 837 of one that isn't polar."], "on_the_method": {"caveats": ["The static permittivity is too unsure to count as a result. A vibration at Γ is imaginary, at 78i cm⁻¹, so in PBE0 the crystal would distort, unless zero-point motion or heat holds it."]}}, "run_times": {"this_calculation": ["Our DFT code, PBE0 DFPT Γ-point phonons with their ground state (10 atoms, 4×4×4 k-mesh): 3.0 min on 16 vCPUs (AMD EPYC).", "Our DFT code, PBE0 single point (10 atoms, 16 k-points): 5 s on 16 vCPUs (AMD EPYC).", "Our DFT code, PBE0 DFPT permittivity and Born charges with their ground state, 2 runs (10 atoms): 15 s (16 k-points) and 29 s (4×4×4 k-mesh) on 16 vCPUs (AMD EPYC).", "Together these used 62 vCPU-minutes."]}}